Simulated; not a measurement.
{"formula": "BaV10S16", "space_group": "P-1", "property": "electric field gradients and quadrupole couplings", "method": {"name": "r²SCAN", "program": "dft", "known_error": "In our tests on 74 crystals, none a known magnet or with a U, 83 quadrupole couplings lay typically 10% from the measured ones, but small ones can be far off, and in four salts with nearly degenerate d orbitals Fe's Mössbauer splittings were mostly 1.6 to 3 times too large."}, "notes": ["The gradients are for atoms at rest. Vzz is the tensor's principal value of largest size. A coupling is the size of eQVzz/h, for the isotope's tabulated quadrupole moment Q (Stone, IAEA, INDC(NDS)-0833, 2021). A site's number counts its element's sites in the structure's order.", "The gradients are those of the magnetic state, whose order, uneven filling of the orbitals or slight distortion can give a site a gradient or an asymmetry that the structure's symmetry forbids. Where it makes a site's atoms differ, the largest is given. An NQR line leaves out the hyperfine field of that order, which would split it.", "The remaining notes are on the crystal's structure and ground state.", "r²SCAN can give a metal moments that are too large, or that the real one lacks, and can choose the wrong order.", "r²SCAN's large moments on V made several metals' volumes over 5% too large in our tests."], "caution": "Some of these results are doubtful; see the notes after them.", "structure": {"cell": {"a": 6.895, "b": 9.029, "c": 9.213, "alpha": 99.39, "beta": 112.05, "gamma": 100.11}, "sites": [["Ba", "1a", 0, 0, 0], ["V", "1b", 0, 0, 0.5], ["V", "1f", 0.5, 0, 0.5], ["V", "2i", 0.0331, 0.4269, 0.8503], ["V", "2i", 0.1769, 0.6928, 0.5186], ["V", "2i", 0.3253, 0.3028, 0.4818], ["V", "2i", 0.4686, 0.5797, 0.1493], ["S", "2i", 0.0505, 0.8336, 0.6839], ["S", "2i", 0.1277, 0.8479, 0.3337], ["S", "2i", 0.169, 0.6751, 0.01], ["S", "2i", 0.1988, 0.477, 0.6584], ["S", "2i", 0.2995, 0.5222, 0.3434], ["S", "2i", 0.3296, 0.3281, -0.0077], ["S", "2i", 0.3726, 0.1515, 0.6652], ["S", "2i", 0.4508, 0.1667, 0.3147]], "relaxed_in": "r²SCAN", "starting_structure": "a calculated one from the Materials Project"}, "values": {"sites": {"Ba": {"Vzz_1e21_V_per_m2": -5.62, "asymmetry": 0.36, "isotope": "137Ba", "quadrupole_coupling_size_MHz": 32.1, "highest_NQR_line_MHz": 16.4}, "V1": {"Vzz_1e21_V_per_m2": 2.76, "asymmetry": 0.74, "Vzz_axis": "at 15° to its shortest bond (to S)", "isotope": "51V", "quadrupole_coupling_size_MHz": 3.47, "highest_NQR_line_MHz": 0.7}, "V2": {"Vzz_1e21_V_per_m2": 1.81, "asymmetry": 0.37, "Vzz_axis": "at 31° to its shortest bond (to S)", "isotope": "51V", "quadrupole_coupling_size_MHz": 2.27, "highest_NQR_line_MHz": 0.48}, "V3": {"Vzz_1e21_V_per_m2": 3.45, "asymmetry": 0.24, "Vzz_axis": "at 21° to its shortest bond (to S)", "isotope": "51V", "quadrupole_coupling_size_MHz": 4.33, "highest_NQR_line_MHz": 0.924}, "V4": {"Vzz_1e21_V_per_m2": -3.17, "asymmetry": 0.78, "Vzz_axis": "at 87° to its shortest bond (to S)", "isotope": "51V", "quadrupole_coupling_size_MHz": 3.99, "highest_NQR_line_MHz": 0.799}, "V5": {"Vzz_1e21_V_per_m2": -4.24, "asymmetry": 0.02, "Vzz_axis": "towards a neighbouring S", "isotope": "51V", "quadrupole_coupling_size_MHz": 5.33, "highest_NQR_line_MHz": 1.14}, "V6": {"Vzz_1e21_V_per_m2": 2.79, "asymmetry": 0.33, "Vzz_axis": "at 19° to its shortest bond (to S)", "isotope": "51V", "quadrupole_coupling_size_MHz": 3.51, "highest_NQR_line_MHz": 0.743}, "S1": {"Vzz_1e21_V_per_m2": -2.31, "asymmetry": 0.69, "isotope": "33S", "quadrupole_coupling_size_MHz": 3.88, "highest_NQR_line_MHz": 2.09}, "S2": {"Vzz_1e21_V_per_m2": 4.0, "asymmetry": 0.1, "isotope": "33S", "quadrupole_coupling_size_MHz": 6.71, "highest_NQR_line_MHz": 3.36}, "S3": {"Vzz_1e21_V_per_m2": -2.83, "asymmetry": 0.21, "isotope": "33S", "quadrupole_coupling_size_MHz": 4.76, "highest_NQR_line_MHz": 2.39}, "S4": {"Vzz_1e21_V_per_m2": -2.17, "asymmetry": 0.39, "isotope": "33S", "quadrupole_coupling_size_MHz": 3.64, "highest_NQR_line_MHz": 1.87}, "S5": {"Vzz_1e21_V_per_m2": -2.13, "asymmetry": 0.29, "isotope": "33S", "quadrupole_coupling_size_MHz": 3.58, "highest_NQR_line_MHz": 1.81}, "S6": {"Vzz_1e21_V_per_m2": -2.86, "asymmetry": 0.16, "isotope": "33S", "quadrupole_coupling_size_MHz": 4.8, "highest_NQR_line_MHz": 2.41}, "S7": {"Vzz_1e21_V_per_m2": 3.54, "asymmetry": 0.84, "isotope": "33S", "quadrupole_coupling_size_MHz": 5.95, "highest_NQR_line_MHz": 3.3}, "S8": {"Vzz_1e21_V_per_m2": -2.96, "asymmetry": 0.99, "isotope": "33S", "quadrupole_coupling_size_MHz": 4.97, "highest_NQR_line_MHz": 2.86}}}, "ground_state": {"method": "r²SCAN", "program": "dft", "energy_above_hull_meV_per_atom": 4, "magnetic_order": "ferrimagnetic", "kind_of_order_is_decided_in_this_method": false}, "notes_on_the_results": {"notes": ["By Löwdin's projections, V3's d orbitals hold 3.72 electrons, and dxy + dx²−y² − (dxz + dyz)/2 − dz² is +0.23, with z along the axis of Vzz; V4's d orbitals hold 3.69 electrons, and dxy + dx²−y² − (dxz + dyz)/2 − dz² is −0.27, with z along the axis of Vzz; V5's d orbitals hold 3.71 electrons, and dxy + dx²−y² − (dxz + dyz)/2 − dz² is −0.35, with z along the axis of Vzz. These counts move charge from anions to cations, so they compare only between sites with like neighbours, and to about 0.03 electron. A positive imbalance makes Vzz more positive, but uneven p orbitals, which aren't counted, often outweigh it.", "At Ba, S1, S2, S3, S4, S5, S6, S7 and S8, a coarser mesh of k-points may change the gradient by up to a quarter, or by 0.04 × 10²¹ V/m² where it is small.", "Where the asymmetry is near 1, Vzz's sign and axis say little.", "The remaining notes are on the crystal's structure and ground state.", "The magnetic order is undecided, since the lowest states are too close to rank with confidence.", "Against the structure on which the magnetic orders were first compared, the lowest one's relaxation strains the crystal by up to 2.4% and shifts atoms by up to 0.12 Å.", "The ground state's bands, in r²SCAN, touch or overlap only slightly, and that functional can close a real gap."]}, "run_times": {"this_property": ["r²SCAN single point with electric field gradients, 2 runs (27 atoms, spin-polarised): 2.8 min (112 k-points) and 4.3 min (240 k-points) on 16 vCPUs.", "r²SCAN single point (27 atoms, 210 k-points, spin-polarised): 4.8 min on 16 vCPUs (AMD EPYC).", "Together these used 3.1 vCPU-hours."]}}